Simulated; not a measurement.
{"formula": "BaSeO4", "space_group": "P2_1/c", "property": "relaxed structure and formation energy", "method": {"name": "r²SCAN", "program": "dft", "known_error": "On oxides and halides in our tests, it missed measured formation enthalpies by 0.07 eV per atom and volumes by 1% on average. Its competing phases and elements may have used any of our builds. Put on one zero, their energies agreed within 0.13 meV per atom in nine of ten, but about one magnetic run in fifty ended in another state."}, "notes": ["A learned potential took the relaxation's first steps, and DFT finished it. No distortion of lower symmetry was looked for, except any that an order of spins or orbitals brings, so the crystal may be unstable against one.", "The hull is built from a list of measured and predicted phases of these elements, in the same method. Most of those were relaxed by a learned potential and then loosely by DFT, which in a few left the potential's cell as it was.", "A label such as O1 counts that element's sites, in the structure's order.", "The formation energy is relative to bcc Ba, trigonal Se and O₂ molecules.", "The gap in r²SCAN is typically 20 to 30% too narrow, by our tests."], "values": {"formation_energy_eV_per_atom": -1.869, "energy_above_hull_meV_per_atom": 6, "cohesive_energy_eV_per_atom": 4.52, "band_gap_eV": 4.81, "gap_is_direct": false, "least_direct_gap_eV": 4.87, "density_g_per_cm3": 4.68, "volume_Å3_per_atom": 16.58, "magnetic_order": "none", "dimensions_of_bonding": 3, "is_polar": false, "nearest_neighbours_Å": {"Se–O": 1.64, "Ba–O": 2.72}, "neighbours": {"Ba": "10 O at 2.72 to 3.30 Å", "Se": "4 O (2 at 1.64, 1 at 1.65 and 1 at 1.66 Å) [SeO₄ tetrahedron, angles 106 to 113°]", "O1": "1 Se at 1.66 Å and 3 Ba (1 at 2.82, 1 at 2.89 and 1 at 3.04 Å)", "O2": "1 Se at 1.64 Å and 2 Ba at 2.72 and 2.83 Å", "O3": "1 Se at 1.65 Å and 3 Ba (1 at 2.78, 1 at 2.95 and 1 at 3.30 Å)", "O4": "1 Se at 1.64 Å and 2 Ba at 2.72 and 2.84 Å"}, "shortest_distances_of_other_pairs_Å": {"Ba–Se": 3.57}, "lowest_mixture_of_other_formulas": [{"formula": "BaSeO3", "space_group": "P2_1/m", "share_of_atoms": 0.833, "formation_energy_eV_per_atom": -2.066, "structure_is_from": "the Materials Project"}, {"formula": "O2", "space_group": "C2/m", "share_of_atoms": 0.167, "formation_energy_eV_per_atom": -0.028, "structure_is_from": "the Materials Project"}], "energy_above_that_mixture_meV_per_atom": -143}, "measured": ["Measured on BaSeO4 (Pnma): formation enthalpy -1144 kJ/mol (single crystal, 298 K, solution calorimetry).", "Measured on BaSeO4 (orthorhombic, Pnma): formation enthalpy -1145 kJ/mol.", "Measured on BaSeO4 (Pnma): formation enthalpy -1146.4 kJ/mol (single crystal, 298.15 K).", "Measured on BaSeO4 (Pnma): volume 15.63 Å³/atom (293 K, diffraction)."], "structure": {"cell": {"a": 7.165, "b": 7.687, "c": 9.114, "beta": 127.55}, "sites": [["Ba", "4e", 0.1774, 0.1618, 0.2809], ["Se", "4e", 0.3027, 0.6693, 0.1897], ["O", "4e", 0.1149, 0.6672, 0.6192], ["O", "4e", 0.2013, 0.5109, 0.2441], ["O", "4e", 0.3119, 0.6197, 0.018], ["O", "4e", 0.4272, 0.2225, 0.1359]], "relaxed_in": "r²SCAN", "before_relaxation": {"source": "a calculated one from the Alexandria database", "space_group": "P2_1/c", "cell": {"a": 7.272, "b": 7.825, "c": 9.229, "beta": 127.14}, "sites": [["Ba", "4e", 0.1827, 0.16, 0.2816], ["Se", "4e", 0.3003, 0.6662, 0.1911], ["O", "4e", 0.1123, 0.6704, 0.6185], ["O", "4e", 0.1969, 0.5098, 0.2469], ["O", "4e", 0.3156, 0.6137, 0.0226], ["O", "4e", 0.4307, 0.2198, 0.1344]]}}, "notes_on_the_results": {"notes": ["Through its 10 O, Ba shares faces with 2 Ba, edges with 4 Ba and 3 Se, and corners with 2 Ba and 4 Se. Through its 4 O, Se shares edges with 3 Ba, and corners with 4 Ba.", "The crystal lies 6 meV per atom above another structure of this formula, a measured one (COD 8102886) in space group Pnma. That structure has a formation energy of −1.875 eV per atom and 15.8 Å³ per atom, and is listed with 24 atoms in its primitive cell. On its own mesh of k-points, that structure's gap is 4.9 eV in r²SCAN.", "The relaxed crystal is itself among the listed phases, one built by analogy with a form of SrSeO₄.", "No moments survive from a start with parallel spins.", "The band gap is indirect, from the zone-boundary point k = (0.5, 0, 0) to Γ. The least direct gap lies at Γ. Here k is in the reciprocal axes of the conventional cell."]}, "run_times": {"relaxation_and_ground_state": ["The learned potential PET-MAD, first guess at the structure, which DFT may not use (24 atoms): 21 s on 4 vCPUs (AMD EPYC).", "r²SCAN single point (24 atoms, 24 k-points, spin-polarised): 27 s on 4 vCPUs (AMD EPYC).", "r²SCAN single point (24 atoms, 96 k-points): 12 s on 16 vCPUs (AMD EPYC).", "r²SCAN relaxation (24 atoms, 24 k-points, 5 steps): 11 s on 16 vCPUs (AMD EPYC).", "r²SCAN single point with band energies (24 atoms, 24 k-points, bands at 72 k-points): 17 s on 16 vCPUs (AMD EPYC).", "r²SCAN single point with band energies (24 atoms, 24 k-points, bands at 10 k-points): 20 s on 4 vCPUs (AMD EPYC).", "Together these used 15 vCPU-minutes."]}}